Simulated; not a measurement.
{"material": "amorphous Ga₀.₆Ti₀.₄O₁.₇ on 4H-SiC", "family": "amorphous insulators on GaN and silicon carbide", "design": {"channel": "4H-SiC", "host": "Ga", "guest": "Ti", "share": 0.4, "nitrogen": 0}, "what": "one cell of amorphous Ga₀.₆Ti₀.₄O₁.₇", "formula": "Ga26Ti17O73", "method": "Quenched from the melt with the learned potential PET-MAD, which also gave the vibrations, and relaxed with its cell in r²SCAN (our DFT code). The gap with vibrations is from one snapshot, so its difference from the gap at rest is noisy. A gap is at Γ. It passes over one filled level for every 20 anions, and up to as many empty ones that are spread over fewer than ten atoms. The optical permittivity is from r²SCAN in VASP.", "check_against_measurements": {"summary": "Barriers for holes were compared with 18 photoemission values from three groups, mostly of simple oxides on GaN. A change of insulator within one group's values was 0.63 eV off, against 1.03 eV for predicting no change, but among the metal oxides alone it was hardly better than predicting no change. Barriers for electrons failed the same check (1.6 eV off, no better than no change), and oxynitrides, the interface's own dipole and the other properties are unchecked.", "properties": {"barrier for holes": {"bar": "missed, with an error in a change of 0.63 eV, where 0.5 was allowed and predicting no change gives 1.03", "least_change_taken_as_resolved": "0.65 eV"}}, "failed": {"barrier for electrons": "an error in a change of 1.63 eV, against a bar of 0.50 and 1.60 for predicting no change"}}, "known_limit": "Against 12 measured cases on GaN and SiC, ten of this method's conduction edges were within about 0.8 eV, as often high as low. MgO's was about 3 eV too low, and that of an oxide of Al and Ti 1.5 eV too high. So a change in the barrier for electrons between insulators was no better than predicting none.", "caveats": ["By our own rule, a cell is partly crystallised if its cations' strongest Bragg peak is over half a perfect crystal's. Glassy ones have 0.15 to 0.4 of it, and some lie between.", "The hybrid's gaps of these glasses can miss those of real films by about 2 eV either way. Silica's is 9.9 eV against a measured 8.9 (Afanas'ev and Stesmans, 2000), and MgO's barriers on GaN are 2.3 eV for holes and 0.1 for electrons, against a measured 1.2 and 2.8 (Supardan and colleagues, 2019)."], "quench_ps": 15.0, "partly_crystallised": false, "density_g_cm3": 4.19, "optical_permittivity_zz": 3.73, "gap_ev": {"r2scan": 3.551, "hse06": 4.663, "dielectric_dependent_pbe0": 5.606, "dielectric_dependent_pbe0_with_vibrations": 5.383}, "cations": {"Ga": {"anions_around": 4.385, "median_bond_angstrom": 1.872}, "Ti": {"anions_around": 5.235, "median_bond_angstrom": 1.928}}, "largest_force_left_ev_angstrom": 0.043, "structure_from_learned_potential": {"lattice_angstrom": [[11.491, 0.0, 0.0], [0.0, 11.491, 0.0], [0.0, 0.0, 11.491]], "sites_fractional": [["O", 0.4596, 0.6329, 0.6182], ["O", 0.6799, 0.2522, 0.8136], ["O", 0.7109, 0.1131, 0.6064], ["O", 0.6786, 0.9612, 0.3935], ["O", 0.6365, 0.3181, 0.2928], ["O", 0.8652, 0.514, 0.45], ["O", 0.6392, 0.9503, 0.8147], ["Ti", 0.1714, 0.6605, 0.5254], ["O", 0.7523, 0.3337, 0.5927], ["O", 0.8634, 0.094, 0.441], ["O", 0.2504, 0.8076, 0.5269], ["O", 0.5338, 0.2822, 0.54], ["O", 0.7058, 0.115, 0.1968], ["O", 0.4273, 0.8317, 0.0194], ["Ga", 0.2979, 0.1991, 0.4481], ["O", 0.784, 0.4953, 0.8916], ["Ti", 0.3404, 0.8249, 0.8927], ["Ga", 0.1591, 0.0018, 0.8533], ["O", 0.913, 0.6608, 0.2796], ["O", 0.798, 0.0719, 0.9205], ["O", 0.3519, 0.2408, 0.8949], ["Ti", 0.1357, 0.4997, 0.0804], ["Ti", 0.4112, 0.1745, 0.0274], ["Ga", 0.7804, 0.6868, 0.1905], ["Ti", 0.862, 0.2114, 0.5456], ["O", 0.2903, 0.0393, 0.4058], ["Ga", 0.4392, 0.4514, 0.1293], ["O", 0.2931, 0.6197, 0.4203], ["O", 0.8631, 0.9015, 0.6128], ["Ga", 0.838, 0.5997, 0.7757], ["Ga", 0.934, 0.1351, 0.9714], ["Ga", 0.3391, 0.1305, 0.7497], ["O", 0.075, 0.0601, 0.9901], ["O", 0.2023, 0.5945, 0.6696], ["Ti", 0.7339, 0.9641, 0.2345], ["O", 0.1715, 0.157, 0.7954], ["Ga", 0.8969, 0.6829, 0.4381], ["O", 0.9415, 0.4984, 0.6861], ["O", 0.5452, 0.5386, 0.0595], ["O", 0.3262, 0.0021, 0.8602], ["Ti", 0.5136, 0.9464, 0.6961], ["O", 0.9552, 0.1421, 0.6633], ["Ga", 0.051, 0.2459, 0.7476], ["O", 0.5382, 0.0794, 0.9959], ["O", 0.7146, 0.5835, 0.6595], ["Ga", 0.0472, 0.7504, 0.94], ["O", 0.4997, 0.7176, 0.3979], ["O", 0.4631, 0.2894, 0.1043], ["O", 0.99, 0.6569, 0.822], ["Ti", 0.7686, 0.8267, 0.9452], ["Ga", 0.5298, 0.9306, 0.0798], ["Ga", 0.2777, 0.3771, 0.6286], ["Ga", 0.7941, 0.3361, 0.8917], ["O", 0.8858, 0.9478, 0.2554], ["O", 0.3064, 0.4653, 0.0384], ["O", 0.418, 0.4494, 0.2931], ["O", 0.1698, 0.851, 0.9148], ["Ti", 0.7506, 0.264, 0.1833], ["O", 0.7482, 0.7253, 0.4693], ["O", 0.5329, 0.5973, 0.8218], ["Ga", 0.9844, 0.0383, 0.3476], ["Ga", 0.0076, 0.2868, 0.1921], ["O", 0.3027, 0.2178, 0.6093], ["O", 0.43, 0.2043, 0.3515], ["O", 0.1323, 0.4478, 0.8987], ["O", 0.0934, 0.6426, 0.047], ["Ga", 0.7468, 0.9722, 0.539], ["Ga", 0.2828, 0.3882, 0.9029], ["O", 0.5869, 0.4905, 0.4536], ["O", 0.3054, 0.6764, 0.8656], ["O", 0.7236, 0.3404, 0.0413], ["O", 0.5079, 0.9659, 0.2319], ["O", 0.1185, 0.3728, 0.6695], ["Ti", 0.6213, 0.2316, 0.6519], ["O", 0.3582, 0.431, 0.5026], ["Ga", 0.0833, 0.5317, 0.7694], ["O", 0.3127, 0.0907, 0.1364], ["Ti", 0.4466, 0.586, 0.4673], ["O", 0.8693, 0.324, 0.2846], ["O", 0.7502, 0.5279, 0.1923], ["Ti", 0.5178, 0.345, 0.3825], ["O", 0.0749, 0.9907, 0.4738], ["O", 0.3651, 0.9955, 0.6326], ["O", 0.2013, 0.5126, 0.2257], ["Ti", 0.5973, 0.6878, 0.7273], ["O", 0.602, 0.8785, 0.5842], ["Ti", 0.245, 0.4588, 0.3627], ["O", 0.7382, 0.7358, 0.8106], ["O", 0.9957, 0.4496, 0.1575], ["Ga", 0.7242, 0.4844, 0.5351], ["O", 0.8958, 0.2054, 0.1057], ["Ga", 0.1566, 0.1301, 0.1155], ["O", 0.9185, 0.8483, 0.9558], ["O", 0.7611, 0.6896, 0.0322], ["O", 0.1132, 0.5129, 0.4599], ["O", 0.1304, 0.9542, 0.6909], ["O", 0.6855, 0.7943, 0.2551], ["Ga", 0.8858, 0.4894, 0.2721], ["Ga", 0.3738, 0.5917, 0.7538], ["Ti", 0.6297, 0.8015, 0.4079], ["Ga", 0.3963, 0.0607, 0.2824], ["O", 0.6894, 0.9102, 0.0677], ["Ga", 0.696, 0.516, 0.0348], ["O", 0.0251, 0.7186, 0.5177], ["O", 0.2046, 0.306, 0.3791], ["Ti", 0.2323, 0.9533, 0.5453], ["O", 0.3511, 0.432, 0.7617], ["O", 0.5151, 0.1211, 0.7406], ["O", 0.0684, 0.1333, 0.2523], ["Ti", 0.6515, 0.0933, 0.8745], ["Ga", 0.9969, 0.445, 0.5444], ["O", 0.9401, 0.2664, 0.8681], ["O", 0.1402, 0.2866, 0.0951], ["Ga", 0.9929, 0.9846, 0.616], ["O", 0.9727, 0.2992, 0.4931], ["O", 0.4651, 0.8151, 0.7686]]}, "structure_after_r2scan": {"lattice_angstrom": [[11.272, 0.14, 0.207], [0.14, 11.934, 0.184], [0.207, 0.184, 11.187]], "sites_fractional": [["O", 0.4444, 0.6218, 0.6331], ["O", 0.6708, 0.2492, 0.8169], ["O", 0.714, 0.1202, 0.595], ["O", 0.7003, 0.9569, 0.3863], ["O", 0.6426, 0.3144, 0.2983], ["O", 0.8662, 0.5117, 0.4522], ["O", 0.6424, 0.9475, 0.8177], ["Ti", 0.1746, 0.666, 0.5323], ["O", 0.7509, 0.3306, 0.5913], ["O", 0.8709, 0.1103, 0.4188], ["O", 0.2527, 0.8078, 0.527], ["O", 0.5254, 0.2883, 0.5474], ["O", 0.7165, 0.1125, 0.1926], ["O", 0.4225, 0.837, 0.0295], ["Ga", 0.2863, 0.2077, 0.4413], ["O", 0.7784, 0.4876, 0.893], ["Ti", 0.3371, 0.8191, 0.9009], ["Ga", 0.1569, 0.9933, 0.8476], ["O", 0.9237, 0.6507, 0.2774], ["O", 0.7981, 0.0821, 0.9258], ["O", 0.3424, 0.2287, 0.8926], ["Ti", 0.1408, 0.5345, 0.0844], ["Ti", 0.4165, 0.1825, 0.0273], ["Ga", 0.7963, 0.6844, 0.1808], ["Ti", 0.8651, 0.2147, 0.5295], ["O", 0.2849, 0.0521, 0.407], ["Ga", 0.4345, 0.4516, 0.1219], ["O", 0.2996, 0.6228, 0.4223], ["O", 0.855, 0.9104, 0.6202], ["Ga", 0.825, 0.5995, 0.7768], ["Ga", 0.938, 0.1371, 0.9698], ["Ga", 0.3362, 0.126, 0.7472], ["O", 0.0751, 0.0504, 0.9913], ["O", 0.1953, 0.5976, 0.6832], ["Ti", 0.7483, 0.9636, 0.2219], ["O", 0.1652, 0.1447, 0.7885], ["Ga", 0.9024, 0.6737, 0.4378], ["O", 0.9355, 0.5004, 0.6903], ["O", 0.5491, 0.5433, 0.0758], ["O", 0.327, 0.9907, 0.8553], ["Ti", 0.5066, 0.9434, 0.7034], ["O", 0.9546, 0.1387, 0.6504], ["Ga", 0.0484, 0.2369, 0.7317], ["O", 0.5383, 0.0784, 0.9995], ["O", 0.7013, 0.5727, 0.6625], ["Ga", 0.0307, 0.7584, 0.9275], ["O", 0.5138, 0.7167, 0.4155], ["O", 0.4672, 0.2979, 0.0941], ["O", 0.9745, 0.6575, 0.8223], ["Ti", 0.7592, 0.8292, 0.9284], ["Ga", 0.5254, 0.9316, 0.0856], ["Ga", 0.2818, 0.3724, 0.6377], ["Ga", 0.7873, 0.3322, 0.8866], ["O", 0.9048, 0.9562, 0.2338], ["O", 0.2995, 0.4642, 0.0354], ["O", 0.4165, 0.445, 0.2898], ["O", 0.1634, 0.8467, 0.9086], ["Ti", 0.7609, 0.2573, 0.1898], ["O", 0.7562, 0.7294, 0.4798], ["O", 0.5176, 0.5788, 0.8385], ["Ga", 0.9928, 0.0409, 0.3337], ["Ga", 0.0278, 0.2889, 0.1854], ["O", 0.2991, 0.2203, 0.6064], ["O", 0.4313, 0.2086, 0.3514], ["O", 0.1141, 0.4625, 0.9185], ["O", 0.0707, 0.6646, 0.0524], ["Ga", 0.7385, 0.9775, 0.5416], ["Ga", 0.2445, 0.3605, 0.9312], ["O", 0.5858, 0.4871, 0.4519], ["O", 0.3031, 0.6753, 0.8868], ["O", 0.7244, 0.3353, 0.0471], ["O", 0.5127, 0.9639, 0.2431], ["O", 0.116, 0.3703, 0.6756], ["Ti", 0.6198, 0.231, 0.6522], ["O", 0.3553, 0.4344, 0.5049], ["Ga", 0.0701, 0.5328, 0.7792], ["O", 0.3248, 0.0913, 0.1379], ["Ti", 0.4504, 0.5883, 0.476], ["O", 0.8785, 0.3248, 0.2837], ["O", 0.7666, 0.5309, 0.186], ["Ti", 0.5145, 0.3469, 0.3849], ["O", 0.0728, 0.9822, 0.4647], ["O", 0.363, 0.9951, 0.6289], ["O", 0.2137, 0.549, 0.2259], ["Ti", 0.578, 0.6695, 0.7376], ["O", 0.5952, 0.895, 0.5786], ["Ti", 0.2473, 0.471, 0.3619], ["O", 0.7195, 0.7279, 0.8046], ["O", 0.0244, 0.4456, 0.1693], ["Ga", 0.7212, 0.4782, 0.5384], ["O", 0.9126, 0.2123, 0.1053], ["Ga", 0.1665, 0.119, 0.1024], ["O", 0.9097, 0.8658, 0.9168], ["O", 0.7786, 0.7023, 0.0221], ["O", 0.1157, 0.5214, 0.4665], ["O", 0.1265, 0.9516, 0.6861], ["O", 0.7046, 0.7932, 0.2532], ["Ga", 0.8949, 0.4834, 0.2754], ["Ga", 0.3534, 0.5745, 0.7778], ["Ti", 0.642, 0.8038, 0.4075], ["Ga", 0.4054, 0.0677, 0.2892], ["O", 0.6887, 0.9124, 0.0614], ["Ga", 0.6964, 0.4985, 0.0435], ["O", 0.0251, 0.7186, 0.5195], ["O", 0.2045, 0.3224, 0.367], ["Ti", 0.2316, 0.9503, 0.5414], ["O", 0.329, 0.4224, 0.7818], ["O", 0.515, 0.1143, 0.7387], ["O", 0.0869, 0.1417, 0.248], ["Ti", 0.6533, 0.0886, 0.8736], ["Ga", 0.0021, 0.4435, 0.5514], ["O", 0.9368, 0.2632, 0.8587], ["O", 0.1596, 0.2698, 0.0609], ["Ga", 0.9872, 0.9854, 0.612], ["O", 0.9818, 0.3057, 0.4969], ["O", 0.4661, 0.8068, 0.7734]]}, "run_times": ["r²SCAN and HSE06 on the channel's crystal in our DFT code (8 atoms): 8 s on 16 vCPUs (Intel Xeon).", "melt, quench and vibrations of the glass with PET-MAD, 6 runs (116 atoms): 2,229 to 3,043 s each on 4 vCPUs (AMD EPYC).", "r²SCAN relaxation of the glass in our DFT code, 6 runs (116 atoms): 221 to 448 s each on 16 vCPUs (AMD EPYC).", "levels of the glass in our DFT code, once with HSE06 and twice with dielectric-dependent PBE0, 6 runs (116 atoms): 527 to 951 s each on 16 vCPUs (AMD EPYC, Intel Xeon).", "melt and quench of the insulator on the channel with PET-MAD, 10 runs (288 atoms): 1,259 to 1,752 s each on 16 vCPUs (AMD EPYC).", "r²SCAN relaxation of the stack in our DFT code, 10 runs (384 atoms): 227 to 689 s each on 16 vCPUs (AMD EPYC, Intel Xeon)."]}